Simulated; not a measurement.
{"formula": "Mn2RuSi", "space_group": "Pmm2", "property": "Bader charges", "method": {"name": "r²SCAN, with Bader's analysis of the density", "program": "our DFT code", "known_error": "In our tests on over 100 crystals, our DFT code's and VASP's mean charges of an element differed by 0.01 e in the median, and by about 0.3 e at most, in perchlorates, where our DFT code's match a calculation with all the electrons."}, "notes": ["Sites are numbered by element in the order of the structure's list, and are given only where an element's atoms differ by 0.05 e or more.", "A Bader charge is not an oxidation state: in a salt it's usually smaller, and in an alloy it also counts how the atoms share the space.", "Our own script averages the atoms' charges, and gives any maximum of the density on a bond between two like atoms of a non-metal or metalloid to those atoms.", "Electrons between the atoms, as in an electride, count as an atom's unless the density has a maximum there.", "The remaining notes are on the crystal's structure and ground state.", "r²SCAN can give a metal moments that are too large, or that the real one lacks, and can choose the wrong order.", "r²SCAN's large moments on Mn made several metals' volumes over 5% too large in our tests."], "caution": "The crystal's structure or ground state is in some doubt; see the notes after the results.", "values": {"mean_charges_e": {"Mn": 0.44, "Ru": -0.87, "Si": -0.01}, "charges_of_unlike_sites_e": {"Mn1": 0.34, "Mn2": 0.53}, "mean_basin_volumes_Å3": {"Mn": 10.8, "Ru": 16.5, "Si": 13.0}}, "structure": {"cell": {"a": 3.035, "b": 4.132, "c": 4.076}, "sites": [["Mn", "1a", 0, 0, 0], ["Mn", "1c", 0.5, 0, 0.487], ["Ru", "1b", 0, 0.5, 0.4416], ["Si", "1d", 0.5, 0.5, 0.9376]], "relaxed_in": "r²SCAN", "starting_structure": "a calculated one from the Alexandria database"}, "ground_state": {"method": "r²SCAN", "program": "our DFT code", "energy_above_hull_meV_per_atom": 77, "magnetic_order": "antiferromagnetic"}, "notes_on_the_results": {"notes": ["The remaining notes are on the crystal's structure and ground state.", "The crystal's relaxation began in space group Pmmm with 4 atoms in the primitive cell, and didn't keep that symmetry.", "Another structure of this formula, one from the Materials Project in space group F-43m, lies 19 meV per atom below the crystal."]}, "run_times": {"this_property": ["Our DFT code, r²SCAN single point with Bader charges (8 atoms, 864 k-points, spin-polarised): 27 s on 16 vCPUs (AMD EPYC)."]}}